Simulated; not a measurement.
{"step": "Ta(CH3O)4(NH)* → Ta(CH3O)4* + NH*", "face": "ε-TaN(10-11)", "about": "Part of a network of reactions for the thermal atomic layer deposition of TaN on itself. The slab was cut from the crystal at rev-vdW-DF2's lattice (a = 5.210, c = 2.913 Å), and is 9.2 Å thick, with its lowest 58% of atoms held and N outermost. In rev-vdW-DF2 it had the lowest surface energy of 12 endings with the film's own formula, of 4 low-index faces that aren't polar, each in its smallest cell. In rev-vdW-DF2's tests of this slab with Cl, CO and an adatom, a finer k-mesh than the energies' moved an energy of adsorption by up to 0.02 eV (0.7%), a wider cell (where the site was the same) by 0.006 eV (0.3%), and more held layers by 0.03 eV (1.1%), where the percentages are of those energies' mean size. Vibrations are taken on a rigid slab, so by the reduced mass the stretch of a bond to one of its N, other than H's, can be a quarter or more too low. The film is taken to be this form of the crystal, though it may grow in another, or be amorphous.", "method": "Plane-wave PAW DFT in our DFT code. rev-vdW-DF2 made the structures and vibrations, from starts that learned potentials proposed, and r²SCAN+rVV10, optB88-vdW and RPBE are single points on those structures. optB88-vdW is close kin to rev-vdW-DF2, so their agreement shows little, and RPBE has no dispersion, so it binds large fragments too weakly. A star marks what is adsorbed. Each fragment is alone in its cell on a clean face, where a film that grows is crowded and rough. Energies are electronic, with no zero-point energy unless they say so. The slab is Ta84N84, with its lowest 98 atoms held, in a cell of 1.96 nm² by 27.5 Å, with a dipole correction. Its k-mesh is 2×2 shifted for structures and 2×2 shifted for energies, which are extrapolated from a Gaussian smearing of 0.2 eV. Each energy had a search for lower electronic states. rev-vdW-DF2's also tested for a magnet, and the other methods have spin only where it found one. Wavenumbers are with the slab held still, so by the reduced mass the stretch of a bond to one of its atoms is too low, by up to about half where that atom is much the lighter. Reactants and products are each at their lowest found, and apart, from runs that aren't among those timed here. Atoms count as bonded within 1.22 times the sum of their covalent radii plus 0.1 Å, and hollows of different stacking aren't told apart.", "search": "The learned potential PET-MAD began 18 scans and 40 guesses with the bonds half made, and refined the lowest, which it also tried at 24 other places. Another learned potential climbed from 32 copies of the lowest tops. DFT tried 4 of the lowest paths, and a lower one may exist. Moves between sites and conformers are taken to be faster than the step. One calculator jumped between all these structures, which is the likely cause of any warning on its trajectory's energy.", "known_errors": ["Against 15 barriers of small molecules on Ru, Rh, Ir and NiAl, derived from measurements (three are those of functionals that match molecular beams, one of them RPBE), the mean absolute error was 0.41 eV (46% of the mean size) in rev-vdW-DF2, 0.50 (55%) in r²SCAN+rVV10, 0.35 (39%) in optB88-vdW and 0.16 (18%) in RPBE. On average rev-vdW-DF2 put the 7 from the gas 0.56 eV (77%) too low, the 5 splittings on the surface 0.29 eV (31%) too low and the 3 recombinations 0.28 eV (22%) too high. In rev-vdW-DF2, 29 differences between them of over 0.2 eV (0.87 on average) were 58% off, and 86% had the right sign. So rev-vdW-DF2 missed our pass mark (0.2 eV and 25%, with differences under 50% off and 85% right in sign). RPBE met it. Trends between faces are barely tested. No measured case had a halogen, a precursor or a large ligand, or was on Mo or a silicide.", "In all 26 whole reactions that were checked against tabulated enthalpies (of metal halides, carbonyls and RuO₄), all four methods put the way from the gaseous precursor to the film too far uphill, by a mean 1.6 to 1.9 eV a molecule (47% to 57% of the mean size). Their spread doesn't show this error, and how it's shared among the steps is unknown.", "A random 162 steps were searched again on PET-MAD alone, about three times as hard and from another seed. In rev-vdW-DF2 its top was over 0.1 eV lower (about 14% of a typical barrier) in 24, and that much higher in 11. Only 10 of the lower ones were converged saddles that lead to the products, and those were at most 0.5 eV lower.", "As a test of the program alone, VASP made r²SCAN+rVV10 single points on the same structures for 1099 steps of smaller fragments without spin. Its barriers differed from our DFT code's by a mean 0.004 eV (0.6% of their mean size), and by at most 0.03."], "outcome": "The top is a saddle that was converged on DFT's forces, with a negative curvature along its mode. DFT relaxations from its two sides gave the structures before and after it. Those could stop at 0.05 eV/Å, so either may be a shelf and no true minimum.", "top_above_the_reactants_eV": {"rev-vdW-DF2": 0.3, "r²SCAN+rVV10": 0.36, "optB88-vdW": 0.28, "RPBE": 0.21, "range": "0.15 eV, 52% of their mean size (0.08 eV without RPBE)"}, "reaction_energy_eV": {"rev-vdW-DF2": -0.91, "r²SCAN+rVV10": -0.96, "optB88-vdW": -1.0, "RPBE": -1.17, "range": "0.26 eV, 26% of their mean size (0.09 eV without RPBE)", "signs": "agree"}, "rates": {"about": "By transition-state theory, at kT/h over the highest in free energy of the top and the two sides, with no tunnelling, diffusion or count of equivalent paths. Where two fragments meet, a constant is per site, and is to be multiplied by both coverages. The adsorbate's atoms vibrate harmonically on a rigid slab, with imaginary modes and those under 50 cm⁻¹ raised to that, which understates the entropy of what is loosely bound.", "°C": [200, 300, 400], "forward": {"rev-vdW-DF2_zero_point_change_to_the_top_eV": -0.05, "rev-vdW-DF2_prefactor_over_the_top_at_300_°C_per_s": "1.4e+13", "log10_rate_constant_per_s": {"rev-vdW-DF2": [10.4, 10.9, 11.3], "r²SCAN+rVV10": [9.8, 10.4, 10.9], "optB88-vdW": [10.6, 11.1, 11.4], "RPBE": [11.3, 11.7, 12.0], "range": [1.5, 1.3, 1.1], "range_without_RPBE": [0.8, 0.7, 0.5]}}, "backward": {"rev-vdW-DF2_zero_point_change_to_the_top_eV": -0.04, "rev-vdW-DF2_prefactor_over_the_top_at_300_°C_per_s": "4.3e+12", "log10_rate_constant_per_s": {"rev-vdW-DF2": [0.1, 2.3, 3.9], "r²SCAN+rVV10": [-1.0, 1.4, 3.1], "optB88-vdW": [-0.6, 1.7, 3.4], "RPBE": [-1.7, 0.8, 2.6], "range": [1.8, 1.5, 1.3], "range_without_RPBE": [1.1, 0.9, 0.8]}}}, "in_rev-vdW-DF2": {"apart": {"Ta(CH3O)4(NH)*": "Ta to 2 N and 4 Ta; O to 1 Ta (×3); N to 2 Ta", "Ta(CH3O)4*": "Ta to 1 N and 4 Ta; O to 1 Ta (×3)", "NH*": "N to 3 Ta"}, "along_the_path": {"before": {"eV_against_the_top_on_the_structures_mesh": -0.29, "parting_Ta1–N22_Å": 2.24, "bonded": "Ta to 2 N and 4 Ta; O to 1 Ta (×3); N to 2 Ta"}, "top": {"eV_against_the_top_on_the_structures_mesh": 0.0, "parting_Ta1–N22_Å": 2.64, "bonded": "Ta to 2 N and 4 Ta; O to 1 Ta (×3); N to 2 Ta"}, "after": {"eV_against_the_top_on_the_structures_mesh": -0.29, "parting_Ta1–N22_Å": 3.53, "bonded": "Ta to 2 N and 4 Ta; O to 1 Ta (×3); N to 3 Ta"}}, "at_the_top": {"bonds_to_the_slab_Å": {"Ta1–N(s)": [2.05, 2.21], "Ta1–Ta(s)": [2.93, 3.06, 3.08, 3.5], "O11–Ta(s)": [2.19], "O16–Ta(s)": [2.23], "O21–Ta(s)": [2.06], "N22–Ta(s)": [2.06, 2.13]}, "own_bonds_Å": {"Ta1–O6": 1.93, "C2–O6": 1.41, "Ta1–O11": 2.2, "C7–O11": 1.42, "Ta1–O16": 2.12, "C12–O16": 1.43, "Ta1–O21": 2.1, "C17–O21": 1.44, "Ta1–N22": 2.64}, "bader_charge_e": -1.06, "bader_charges_e": {"Ta1": 2.45, "C2": 0.53, "O6": -1.13, "C7": 0.5, "O11": -1.15, "C12": 0.5, "O16": -1.17, "C17": 0.47, "O21": -1.16, "N22": -1.43}, "work_function_eV": {"clean": 4.27, "with_it": 3.65}, "d_band_centre_of_the_bonded_atoms_when_clean_eV": 0.92, "largest_move_of_a_slab_atom_Å": 0.16, "wavenumbers_cm-1": "264i 47 76 85 97 111 120 126 139 141 154 158 161 177 195 208 211 218 263 277 296 314 330 337 374 388 421 429 470 496 550 723 985 1017 1026 1075 1119 1122 1123 1128 1139 1141 1149 1151 1400 1411 1413 1418 1420 1422 1423 1430 1435 1441 1444 1445 2869 2895 2912 2933 2938 2957 2968 2973 2977 2998 3013 3026 3382", "structure_Å": "Ta1 0.00 0.00 1.16; C2 0.02 -1.34 4.03; H3 0.68 -2.15 3.66; H4 0.58 -0.73 4.75; H5 -0.84 -1.80 4.55; O6 -0.45 -0.55 2.96; C7 3.01 -0.76 2.23; H8 3.49 0.18 1.92; H9 2.69 -0.67 3.28; H10 3.75 -1.58 2.16; O11 1.89 -1.09 1.41; C12 -2.02 2.06 2.47; H13 -2.98 1.52 2.44; H14 -1.48 1.81 3.39; H15 -2.24 3.14 2.45; O16 -1.22 1.73 1.34; C17 1.38 2.45 2.61; H18 1.18 1.88 3.54; H19 0.59 3.20 2.46; H20 2.36 2.94 2.67; O21 1.40 1.53 1.50; N22 -2.49 -0.67 0.57; H23 -2.46 -1.11 1.50; Ta(s) -1.40 -0.92 -1.24; Ta(s) 1.94 -1.39 -0.75; Ta(s) -1.74 2.36 -0.73; N(s) -0.26 0.90 -0.84; Ta(s) 1.69 1.98 -0.49; N(s) 0.02 -1.74 0.08; Ta(s) -4.07 0.13 -0.47"}}, "notes": ["Whatever has over nine atoms other than H is in a wider cell than the rest. Each energy is taken against its own cell's clean slab."], "run_times": ["a search for a fragment's poses with the learned potential PET-MAD (191 atoms): 2,889 s on 16 vCPUs (AMD EPYC).", "a search for a step's saddles with the learned potential PET-MAD (191 atoms): 3,672 s on 16 vCPUs (Intel Xeon).", "rev-vdW-DF2 search for a saddle and its ends in our DFT code, with the learned potential PET-MAD choosing the steps, 2 runs (191 atoms): 8,220 to 11,893 s each on 16 vCPUs (Intel Xeon).", "rev-vdW-DF2 relaxation of a slab in our DFT code (168 atoms): 202 s on 16 vCPUs (Intel Xeon).", "a run of our DFT code that needed more memory, 2 runs (168 to 191 atoms): 312 to 643 s each on 16 vCPUs (AMD EPYC, Intel Xeon).", "rev-vdW-DF2 single point on a slab in our DFT code, with a search for lower electronic states, 2 runs (168 to 191 atoms): 890 to 953 s each on 32 vCPUs (AMD EPYC, Intel Xeon).", "r²SCAN+rVV10 single point on a slab in our DFT code, with a search for lower electronic states, 2 runs (168 to 191 atoms): 1,000 to 1,665 s each on 16 vCPUs (Intel Xeon).", "optB88-vdW single point on a slab in our DFT code, with a search for lower electronic states, 2 runs (168 to 191 atoms): 209 to 496 s each on 16 vCPUs (AMD EPYC, Intel Xeon).", "RPBE single point on a slab in our DFT code, with a search for lower electronic states, 2 runs (168 to 191 atoms): 431 to 688 s each on 16 vCPUs (Intel Xeon).", "rev-vdW-DF2 single point on a slab in our DFT code, with a search for lower electronic states (168 atoms): 192 s on 16 vCPUs (AMD EPYC).", "searches for saddles and their ends with a learned potential, and not DFT (191 atoms): 38 s on one shared H100.", "rev-vdW-DF2 force constants of an adsorbate by finite differences in our DFT code, 4 runs (191 atoms): 2,922 to 9,285 s each on 16 vCPUs (AMD EPYC, Intel Xeon)."]}